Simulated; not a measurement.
{"molecule": "ZrCl3(SMe)", "what": "How trichloro(methanethiolato)zirconium ionises, takes up an electron and breaks into ions, in the gas", "formula": "CH3Cl3SZr", "ligands": {"SMe": "methanethiolato"}, "about": "Each species is calculated as one molecule in vacuum, in its lowest form found. Molecules are chosen to fill series, and some have never been made.", "series": ["The ions of MCl3(SMe), in the gas", "The ions of Zr(SMe)X3, in the gas", "The ions of ZrCl3X, in the gas", "The ions of ZrCl₄₋ₙ(SMe)ₙ, in the gas", "Ions by the loss of Cl from MCl3(SMe), in the gas", "Ions by the loss of X from Zr(SMe)X3, in the gas", "Ions by the loss of Cl from ZrCl3X, in the gas", "Ions by the loss of SMe from MCl3(SMe), in the gas", "Ions by the loss of SMe from Zr(SMe)X3, in the gas", "Ions by the loss of X from ZrCl3X, in the gas"], "method": {"program": "PySCF 2.15.1, with density fitting. Our own code converges most of its orbitals, by direct minimisation, moves the atoms, and does some of its sums in a faster order.", "structures": "Relaxed in ωB97X-D3(BJ) and def2-TZVP (def2-SVP on C and H past 12 atoms), with core potentials beyond Kr, and with diffuse s and p functions for an anion. Differences of its forces gave the harmonic vibrations. Hirshfeld's charges and spins rest on spherical, spin-restricted Hartree–Fock atoms in their ground configurations, with fractional fillings.", "search": "A neutral's shapes, conformers and spins were searched with the learned potential OrbMol-v2, and then with DFT. Each ion was relaxed in its likely spins, first in def2-SVP, from the neutral's structure, from forms that the potential proposed and, with up to 8 atoms, from stretched and bent ones. SMe⁺ also started with a hydrogen moved on to the radical's N, O or S. An ion is given in the lowest form that any start reached, even if its bonds changed. Other isomers weren't searched for, and may lie lower. For ZrCl2(SMe)⁺ and ZrCl2(SMe)⁻, a low form with other bonds that the search had passed over was then tried in ωB97M-V. Whatever its spin, such a further form is given only if, with the shared terms, it's over 0.05 eV below the first in ωB97M-V, and below it in another functional too.", "energies": "Differences of single points on those structures, with all electrons and scalar relativity (X2C), in x2c-TZVPPall with diffuse s, p and d functions (on H, x2c-TZVPall with a diffuse s). Each electronic state is the lowest found in ωB97X-D3(BJ), and the other methods start from it. Open shells are unrestricted, and so is a singlet where that was found to lower it. The main method is ωB97M-V, whose VV10 term is added after convergence, and B2GP-PLYP is a double hybrid. Each species has the spin that is lowest in ωB97M-V, unless all three other functionals put another lower. PBE0, and r²SCAN more so, tend to spread a hole or an extra electron too widely, which makes such ions too stable. An anion counts only if it holds its electron, in ωB97M-V and at its own structure, since the energy of one that doesn't depends on the basis.", "CCSD(T)": "On BHandHLYP's determinant of the same state, in x2c-QZVPPall with diffuse s to f functions (on H, x2c-TZVPPall with diffuse s and p). The empty orbitals are cut to the natural ones with fillings over about 10⁻⁴, and MP2 adds the rest. The valence is correlated, with the outer core of groups 1 to 12 and the filled d shell of groups 13 and 14. It isn't extrapolated to a complete basis.", "shared_terms": "Every method's value includes the same spin–orbit shift, from two-component X2C with Boettger's screening, in a split-valence basis, with 30% exact and 70% non-collinear Slater exchange, whose spin part is scaled where a transition metal's spin would otherwise change. In tests that scaling itself lowered a state by up to 0.14 eV (2% of an ionisation energy), and which states had it isn't recorded. The shift can also miss much of a degenerate level's lowering, which matters most in small radicals of heavy metals. Adiabatic values and thresholds are for 0 K, with the same unscaled zero-point energies. Vertical ones have none. An affinity is positive where the anion lies below the neutral.", "neutrals_whose_search_was_refined_in_PBE0-D3(BJ)_in_dft": ["ZrCl3(SMe)", "ZrCl3", "SMe"]}, "checks_against_measurements": ["On 24 measured vertical ionisation energies of transition metals' compounds (d⁰ and d¹⁰ halides and oxides, metallocenes and two carbonyls), ωB97M-V is off by a mean of 0.22 eV (2.3%), which passes the limit of 5% that was set beforehand, as do its trends. It had no case like this one, so this counts as unchecked.", "On 23 measured adiabatic ionisation energies of transition metals' compounds (small oxides, carbonyls, Cp compounds and three monofluorides), ωB97M-V is off by a mean of 0.22 eV (2.9%), which passes the limit of 5% that was set beforehand, as do its trends. It had no case like this one, so this counts as unchecked.", "On 36 measured adiabatic electron affinities of transition metals' compounds (mostly oxides and carbonyls, with only two halides), ωB97M-V is off by a mean of 0.20 eV (9.8%), which passes the limit of 12% that was set beforehand, as do its trends. It had no case like this one, so this counts as unchecked.", "On 14 measured vertical detachment energies (two thirds of them of metal halides' closed-shell anions), ωB97M-V is off by a mean of 0.13 eV (2.7%), but that is too few to judge. It gave no value for 1 more. Its mean signed error is -2.0%, and its largest is 0.22 eV. Its differences between related molecules are 17% off, and 5 of the 5 that are clearly not zero have the right sign. The other methods' mean errors are PBE0-D3(BJ) 11.1% on 14, r²SCAN-D4 15.0% on 14, B2GP-PLYP-D3(BJ) 5.4% on 14, CCSD(T) 1.2% on 14.", "On 16 measured thresholds of dissociative ionisation (of halomethanes, three hydrides and three carbonyls), ωB97M-V is off by a mean of 0.25 eV (2.1%), which passes the limit of 3% that was set beforehand, as do its trends. It had no case like this one, so this counts as unchecked.", "Vertical affinities and the other thresholds have no check of their own."], "check_of_the_search": "120 of these molecules, of up to 25 atoms, were drawn at random and calculated again from other starts, with twice the search. Of 63 main-group ones, 59 kept their ionisation energies and adiabatic affinity within 0.05 eV (about 0.5% of an ionisation energy), and in 1 a value changed by over 0.2 eV or only one search found the ion. Of 57 with a transition metal, 54 kept their ionisation energies and adiabatic affinity within 0.05 eV (about 0.5% of an ionisation energy), and in none a value changed by over 0.2 eV or only one search found the ion.", "check_in_a_second_code": "Psi4 1.11 repeated ωB97M-V's single points for 56 small molecules drawn at random, from its own first guess and with no search for the electronic state. Of 99 adiabatic ionisation energies and affinities, 88 agree within 0.02 eV (about 0.2% of an ionisation energy, or 1% of an affinity), and 9 differ by over 0.1 eV. In 8 of those Psi4's total energies are the higher, as they would be if it stopped in a higher state. The median difference is 0.3 meV. ", "doubts": ["Some of these results are doubtful; see the notes after them."], "ionisation": {"vertical_ionisation_energy": {"eV": {"ωB97M-V": 9.81, "PBE0-D3(BJ)": 9.68, "r²SCAN-D4": 9.59, "B2GP-PLYP-D3(BJ)": 9.78, "CCSD(T)": 9.89}, "agreement": "They agree on its sign, and span 0.30 eV (3% of ωB97M-V's).", "of_which_eV": {"spin–orbit": 0.0}}, "adiabatic_ionisation_energy": {"eV": {"ωB97M-V": 9.21, "PBE0-D3(BJ)": 9.1, "r²SCAN-D4": 9.09, "B2GP-PLYP-D3(BJ)": 9.19, "CCSD(T)": 9.28}, "agreement": "They agree on its sign, and span 0.19 eV (2% of ωB97M-V's).", "of_which_eV": {"zero-point": -0.04, "spin–orbit": 0.0}}, "the_ion's_relaxation_from_the_neutral's_structure_in_ωB97M-V_eV": -0.57, "the_orbital_that_is_emptied_in_ωB97M-V": {"percent_on": {"S 3p": 78, "Zr 4d": 8, "Cl 3p": 6, "H 1s": 5}, "rms_radius_Å": 1.7, "without_that_electron_it_is_a": "doublet"}}, "attachment": {"vertical_electron_affinity": {"eV": {"ωB97M-V": 1.02, "PBE0-D3(BJ)": 0.99, "r²SCAN-D4": 0.86, "B2GP-PLYP-D3(BJ)": 0.85, "CCSD(T)": 0.91}, "agreement": "They agree on its sign, and span 0.17 eV (17% of ωB97M-V's).", "of_which_eV": {"spin–orbit": 0.0}}, "adiabatic_electron_affinity": {"eV": {"ωB97M-V": 1.58, "PBE0-D3(BJ)": 1.49, "r²SCAN-D4": 1.43, "B2GP-PLYP-D3(BJ)": 1.4, "CCSD(T)": 1.47}, "agreement": "They agree on its sign, and span 0.18 eV (11% of ωB97M-V's).", "of_which_eV": {"zero-point": 0.04, "spin–orbit": 0.0}}, "anion's_vertical_detachment_energy": {"eV": {"ωB97M-V": 2.01, "PBE0-D3(BJ)": 1.94, "r²SCAN-D4": 1.82, "B2GP-PLYP-D3(BJ)": 1.83, "CCSD(T)": 1.9}, "agreement": "They agree on its sign, and span 0.19 eV (9% of ωB97M-V's).", "of_which_eV": {"spin–orbit": 0.0}}, "the_ion's_relaxation_from_the_neutral's_structure_in_ωB97M-V_eV": -0.52, "the_extra_electron's_orbital_in_the_relaxed_anion_in_ωB97M-V": {"percent_on": {"Zr 4d": 74, "Cl 3p": 11, "beyond the free atoms' filled and partly filled shells": 9}, "rms_radius_Å": 1.7, "without_that_electron_it_is_a": "singlet"}}, "breaking": {"a_threshold_is": "The least energy that an electron has to bring, for two parts at rest in their lowest forms. An ion can appear later than that, since no barrier or rate of breaking is calculated, and attachment happens only at the molecule's resonances, which aren't calculated either. A negative threshold means that the step gives out energy. To break a bond into neutrals or an ion pair, an electron usually has to excite the molecule first, which can take several eV more than the energy given. Only the breaks that are listed were calculated, and another, such as one within a ligand or the loss of H2 or HX, may need less.", "breaks": [{"parts": [{"species": "ZrCl2(SMe)", "name": "dichloro(methanethiolato)zirconium", "spins": {"ZrCl2(SMe)": "doublet", "ZrCl2(SMe)⁺": "singlet", "ZrCl2(SMe)⁻": "triplet"}, "in_ωB97M-V_eV": {"adiabatic ionisation energy": 7.25, "adiabatic electron affinity, to ZrCl2(SMe)⁻ (rearranged)": 1.31}, "notes": ["ZrCl2(SMe) has 1 further Zr–H contact at a bonding distance (2.36 Å).", "ZrCl2(SMe)⁻ has 1 stretched or broken Zr–H bond (3.60 Å).", "In ωB97M-V a triplet form of ZrCl2(SMe)⁻ with the neutral's bonds lies 0.15 eV higher at 0 K, and gives an affinity of 1.17 eV."]}, {"species": "Cl", "name": "chlorine atom", "spins": {"Cl": "doublet", "Cl⁺": "triplet", "Cl⁻": "singlet"}, "in_ωB97M-V_eV": {"adiabatic ionisation energy": 12.99, "adiabatic electron affinity": 3.59}}], "thresholds": [{"bond dissociation energy at 0 K": "ZrCl3(SMe) → ZrCl2(SMe) + Cl", "eV": {"ωB97M-V": 4.97, "PBE0-D3(BJ)": 4.96, "r²SCAN-D4": 5.04, "B2GP-PLYP-D3(BJ)": 5.07, "CCSD(T)": 5.0}, "agreement": "They agree on its sign, and span 0.11 eV (2% of ωB97M-V's).", "of_which_eV": {"zero-point": -0.05, "spin–orbit": -0.04}}, {"dissociative ionisation": "e⁻ + ZrCl3(SMe) → ZrCl2(SMe)⁺ + Cl + 2 e⁻", "eV": {"ωB97M-V": 12.22, "PBE0-D3(BJ)": 12.14, "r²SCAN-D4": 12.19, "B2GP-PLYP-D3(BJ)": 12.22, "CCSD(T)": 12.23}, "agreement": "They agree on its sign, and span 0.09 eV (1% of ωB97M-V's).", "of_which_eV": {"zero-point": -0.04, "spin–orbit": -0.04}, "dissociation_energy_of_ZrCl3(SMe)⁺_into_these_in_ωB97M-V_eV": 3.01}, {"dissociative ionisation": "e⁻ + ZrCl3(SMe) → ZrCl2(SMe) + Cl⁺ + 2 e⁻", "eV": {"ωB97M-V": 17.95, "PBE0-D3(BJ)": 17.93, "r²SCAN-D4": 18.07, "B2GP-PLYP-D3(BJ)": 17.95, "CCSD(T)": 17.9}, "agreement": "They agree on its sign, and span 0.17 eV (1% of ωB97M-V's).", "of_which_eV": {"zero-point": -0.05, "spin–orbit": -0.01}, "dissociation_energy_of_ZrCl3(SMe)⁺_into_these_in_ωB97M-V_eV": 8.75}, {"dissociative attachment": "e⁻ + ZrCl3(SMe) → ZrCl2(SMe)⁻ (rearranged) + Cl", "eV": {"ωB97M-V": 3.65, "PBE0-D3(BJ)": 3.6, "r²SCAN-D4": 3.68, "B2GP-PLYP-D3(BJ)": 3.81, "CCSD(T)": 3.69}, "agreement": "They agree on its sign, and span 0.21 eV (6% of ωB97M-V's).", "of_which_eV": {"zero-point": -0.08, "spin–orbit": -0.04}, "dissociation_energy_of_ZrCl3(SMe)⁻_into_these_in_ωB97M-V_eV": 5.23}, {"dissociative attachment": "e⁻ + ZrCl3(SMe) → ZrCl2(SMe) + Cl⁻", "eV": {"ωB97M-V": 1.38, "PBE0-D3(BJ)": 1.44, "r²SCAN-D4": 1.47, "B2GP-PLYP-D3(BJ)": 1.56, "CCSD(T)": 1.47}, "agreement": "They agree on its sign, and span 0.18 eV (13% of ωB97M-V's).", "of_which_eV": {"zero-point": -0.05, "spin–orbit": 0.0}, "dissociation_energy_of_ZrCl3(SMe)⁻_into_these_in_ωB97M-V_eV": 2.96}, {"ion pair": "e⁻ + ZrCl3(SMe) → ZrCl2(SMe)⁺ + Cl⁻ + e⁻", "eV": {"ωB97M-V": 8.63, "PBE0-D3(BJ)": 8.62, "r²SCAN-D4": 8.62, "B2GP-PLYP-D3(BJ)": 8.71, "CCSD(T)": 8.71}, "agreement": "They agree on its sign, and span 0.09 eV (1% of ωB97M-V's).", "of_which_eV": {"zero-point": -0.04, "spin–orbit": 0.0}}]}, {"parts": [{"species": "ZrCl3", "name": "zirconium trichloride", "spins": {"ZrCl3": "doublet", "ZrCl3⁺": "singlet", "ZrCl3⁻": "singlet"}, "in_ωB97M-V_eV": {"adiabatic ionisation energy": 7.89, "adiabatic electron affinity": 1.42}}, {"species": "SMe", "name": "methanethiyl radical", "spins": {"SMe": "doublet", "SMe⁺": "singlet", "SMe⁻": "singlet"}, "in_ωB97M-V_eV": {"adiabatic ionisation energy, to SMe⁺ (rearranged)": 7.86, "adiabatic electron affinity": 1.8}, "notes": ["SMe⁺ has 1 stretched or broken C–H bond (2.25 Å) and 1 new S–H contact at a bonding distance (1.35 Å).", "In the search's def2-SVP, the lowest form with the neutral's bonds is a triplet 1.2 eV higher, which may not be a minimum."]}], "thresholds": [{"bond dissociation energy at 0 K": "ZrCl3(SMe) → ZrCl3 + SMe", "eV": {"ωB97M-V": 3.51, "PBE0-D3(BJ)": 3.53, "r²SCAN-D4": 3.54, "B2GP-PLYP-D3(BJ)": 3.68, "CCSD(T)": 3.61}, "agreement": "They agree on its sign, and span 0.17 eV (5% of ωB97M-V's).", "of_which_eV": {"zero-point": -0.11, "spin–orbit": -0.01}}, {"dissociative ionisation": "e⁻ + ZrCl3(SMe) → ZrCl3⁺ + SMe + 2 e⁻", "eV": {"ωB97M-V": 11.4, "PBE0-D3(BJ)": 11.35, "r²SCAN-D4": 11.32, "B2GP-PLYP-D3(BJ)": 11.51, "CCSD(T)": 11.49}, "agreement": "They agree on its sign, and span 0.19 eV (2% of ωB97M-V's).", "of_which_eV": {"zero-point": -0.09, "spin–orbit": -0.01}, "dissociation_energy_of_ZrCl3(SMe)⁺_into_these_in_ωB97M-V_eV": 2.2}, {"dissociative ionisation": "e⁻ + ZrCl3(SMe) → ZrCl3 + SMe⁺ (rearranged) + 2 e⁻", "eV": {"ωB97M-V": 11.37, "PBE0-D3(BJ)": 11.54, "r²SCAN-D4": 11.53, "B2GP-PLYP-D3(BJ)": 11.59, "CCSD(T)": 11.48}, "agreement": "They agree on its sign, and span 0.22 eV (2% of ωB97M-V's).", "of_which_eV": {"zero-point": -0.12, "spin–orbit": 0.0}, "dissociation_energy_of_ZrCl3(SMe)⁺_into_these_in_ωB97M-V_eV": 2.17}, {"dissociative attachment": "e⁻ + ZrCl3(SMe) → ZrCl3⁻ + SMe", "eV": {"ωB97M-V": 2.09, "PBE0-D3(BJ)": 2.24, "r²SCAN-D4": 2.26, "B2GP-PLYP-D3(BJ)": 2.38, "CCSD(T)": 2.15}, "agreement": "They agree on its sign, and span 0.29 eV (14% of ωB97M-V's).", "of_which_eV": {"zero-point": -0.13, "spin–orbit": -0.01}, "dissociation_energy_of_ZrCl3(SMe)⁻_into_these_in_ωB97M-V_eV": 3.67}, {"dissociative attachment": "e⁻ + ZrCl3(SMe) → ZrCl3 + SMe⁻", "eV": {"ωB97M-V": 1.72, "PBE0-D3(BJ)": 1.84, "r²SCAN-D4": 1.84, "B2GP-PLYP-D3(BJ)": 1.96, "CCSD(T)": 1.8}, "agreement": "They agree on its sign, and span 0.24 eV (14% of ωB97M-V's).", "of_which_eV": {"zero-point": -0.1, "spin–orbit": 0.0}, "dissociation_energy_of_ZrCl3(SMe)⁻_into_these_in_ωB97M-V_eV": 3.3}, {"ion pair": "e⁻ + ZrCl3(SMe) → ZrCl3⁺ + SMe⁻ + e⁻", "eV": {"ωB97M-V": 9.6, "PBE0-D3(BJ)": 9.65, "r²SCAN-D4": 9.62, "B2GP-PLYP-D3(BJ)": 9.79, "CCSD(T)": 9.68}, "agreement": "They agree on its sign, and span 0.19 eV (2% of ωB97M-V's).", "of_which_eV": {"zero-point": -0.08, "spin–orbit": 0.0}}]}], "notes": ["In ωB97M-V the lowest dissociative ionisation here is e⁻ + ZrCl3(SMe) → ZrCl3 + SMe⁺ (rearranged) + 2 e⁻, at 11.37 eV. Another is lower in PBE0-D3(BJ), r²SCAN-D4 and B2GP-PLYP-D3(BJ).", "Of the thresholds given, the lowest whose ion keeps its own bonds is e⁻ + ZrCl3(SMe) → ZrCl3⁺ + SMe + 2 e⁻, at 11.40 eV.", "In ωB97M-V the lowest dissociative attachment here is e⁻ + ZrCl3(SMe) → ZrCl2(SMe) + Cl⁻, at 1.38 eV. It's the lowest in the other methods too."]}, "structures": [{"species": "ZrCl3(SMe)", "spin": "singlet", "in_ωB97X-D3(BJ)": {"parts": [{"part": "Zr", "count": 1, "Hirshfeld_charge_e": 0.57}, {"part": "Cl", "count": 1, "distances_Å": {"Zr–Cl": 2.315}, "Hirshfeld_charge_e": -0.16}, {"part": "Cl", "count": 2, "distances_Å": {"Zr–Cl": 2.334}, "Hirshfeld_charge_e": -0.18}, {"part": "SMe", "count": 1, "distances_Å": {"Zr–S": 2.365}, "Hirshfeld_charge_e": -0.04}], "angles_degrees": {"Cl–Zr–Cl": [110, 111], "Cl–Zr–S": [106, 110]}, "zero_point_energy_eV": 1.178, "atoms_Å": "Zr 0.000 0.000 0.000; Cl 2.308 -0.109 0.152; Cl -0.764 2.069 0.761; Cl -0.983 -1.738 1.208; C -2.245 -0.086 -1.770; S -0.502 -0.239 -2.299; H -2.688 0.782 -2.256; H -2.778 -0.997 -2.036; H -2.384 0.056 -0.687"}}, {"species": "ZrCl3(SMe)⁺", "spin": "doublet", "⟨S²⟩_in_ωB97M-V": 0.75, "starts_relaxed": {"by the learned potential": 20, "by DFT": 2}, "in_ωB97X-D3(BJ)": {"parts": [{"part": "Zr", "count": 1, "Hirshfeld_charge_e": 0.72, "Hirshfeld_spin": 0.03}, {"part": "Cl", "count": 3, "distances_Å": {"Zr–Cl": 2.282}, "Hirshfeld_charge_e": -0.08, "Hirshfeld_spin": 0.01}, {"part": "SMe", "count": 1, "distances_Å": {"Zr–S": 2.608}, "Hirshfeld_charge_e": 0.5, "Hirshfeld_spin": 0.94}], "angles_degrees": {"Cl–Zr–Cl": [115, 117], "Cl–Zr–S": [100, 105]}, "zero_point_energy_eV": 1.142, "atoms_Å": "Zr 0.000 0.000 0.000; Cl 1.977 1.112 -0.254; Cl -1.897 1.205 -0.348; Cl -0.010 -2.161 -0.735; C 1.547 -1.381 2.734; S 0.050 -0.418 2.574; H 2.383 -0.822 2.302; H 1.424 -2.311 2.167; H 1.720 -1.592 3.787"}}, {"species": "ZrCl3(SMe)⁻", "spin": "doublet", "⟨S²⟩_in_ωB97M-V": 0.75, "starts_relaxed": {"by the learned potential": 20, "by DFT": 3}, "in_ωB97X-D3(BJ)": {"parts": [{"part": "Zr", "count": 1, "Hirshfeld_charge_e": 0.32, "Hirshfeld_spin": 0.8}, {"part": "Cl", "count": 3, "distances_Å": {"Zr–Cl": 2.431}, "Hirshfeld_charge_e": -0.35, "Hirshfeld_spin": 0.05}, {"part": "SMe", "count": 1, "distances_Å": {"Zr–S": 2.431}, "Hirshfeld_charge_e": -0.3, "Hirshfeld_spin": 0.07}], "angles_degrees": {"Cl–Zr–Cl": [103, 125], "Cl–Zr–S": [102, 125]}, "zero_point_energy_eV": 1.14, "atoms_Å": "Zr 0.000 0.000 0.000; Cl 2.324 -0.071 0.711; Cl -0.666 2.274 0.560; Cl -0.929 -2.016 1.002; C -2.486 -0.072 -1.731; S -0.756 -0.208 -2.301; H -2.974 0.772 -2.219; H -3.026 -0.994 -1.948; H -2.561 0.098 -0.648"}}], "notes_on_the_results": {"doubts": ["The singlet of ZrCl2(SMe)⁻ lies too close to its triplet to be sure of its spin.", "The methods disagree on the spin of ZrCl3⁻: the triplet is lower in PBE0-D3(BJ), by up to 0.02 eV. The relaxed ZrCl3⁻ is taken as the singlet in every method.", "In the reference determinant of B2GP-PLYP-D3(BJ), ZrCl3⁻ is a mixture of spins (⟨S²⟩ is 0.62, against 0.00 for a pure singlet), which makes B2GP-PLYP-D3(BJ) less sure."]}, "run_times": ["ωB97X-D3(BJ) relaxations of a neutral species, with its vibrations, and its single points in four functionals and with spin–orbit coupling, and its ions at that structure, its Hartree–Fock orbitals and its dipole in small fields, in PySCF, 2 runs (8 to 9 atoms): 508 to 1,184 s each on 8 vCPUs (AMD EPYC).", "CCSD(T) in a quadruple-zeta basis, in PySCF, 18 runs (4 to 9 atoms): 79 to 5,274 s each on 16 vCPUs (AMD EPYC, Intel Xeon).", "search over the ions' shapes, conformers and spins, with the learned potential OrbMol-v2, 4 runs (4 to 9 atoms): 20 to 36 s each on 4 vCPUs (AMD EPYC).", "ωB97X-D3(BJ) relaxations of a cation, with its vibrations, and its single points in four functionals and with spin–orbit coupling, in PySCF, 2 runs (8 to 9 atoms): 645 to 766 s each on 8 vCPUs (AMD EPYC, Intel Xeon).", "ωB97X-D3(BJ) relaxations of an anion, with its vibrations, and its single points in four functionals and with spin–orbit coupling, in PySCF, 2 runs (8 to 9 atoms): 934 to 1,594 s each on 8 vCPUs (AMD EPYC, Intel Xeon).", "search over shapes, conformers and spins, with the learned potential OrbMol-v2 (8 atoms): 23 s on 4 vCPUs (AMD EPYC).", "ωB97X-D3(BJ) relaxations of a cation, with its vibrations, and its single points in four functionals and with spin–orbit coupling, in PySCF, 4 runs (1 to 8 atoms): 14 to 504 s each on 4 vCPUs (AMD EPYC, Intel Xeon).", "ωB97X-D3(BJ) relaxations of an anion, with its vibrations, and its single points in four functionals and with spin–orbit coupling, in PySCF, 4 runs (1 to 8 atoms): 13 to 1,141 s each on 4 vCPUs (AMD EPYC, Intel Xeon).", "ωB97X-D3(BJ) relaxations of a neutral species, with its vibrations, and its single points in four functionals and with spin–orbit coupling, and its ions at that structure, its Hartree–Fock orbitals and its dipole in small fields, in PySCF, 3 runs (1 to 5 atoms): 20 to 479 s each on 4 vCPUs (AMD EPYC).", "CCSD(T) in a quadruple-zeta basis, in PySCF, 6 runs (1 to 5 atoms): 6 to 41 s each on 4 vCPUs (AMD EPYC)."]}